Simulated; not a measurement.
{"formula": "Rb2SnBr6", "space_group": "Fm-3m", "property": "relaxed structure and ground state", "method": {"name": "LAK", "program": "VASP 6.6.1", "in_general": "The crystal is relaxed with density functional theory in VASP, a plane-wave PAW code, using LAK, a meta-GGA functional, with spin. DFT starts from a learned potential's guess (PET-MAD or PET-OMat) where that lies near the starting structure, and from the starting structure too where the guess goes far. A few collinear magnetic orders are tried wherever a moment survives, and the relaxation keeps the starting symmetry unless such an order lowers it. All this is at 0 K, for perfectly ordered crystals, without zero-point energy, spin–orbit coupling, a Hubbard U or long-range dispersion forces. VASP gives the energies, forces and stresses, and our own optimiser moves the atoms and the cell, with the stress corrected for the finite cutoff."}, "structure": {"cell": {"a": 10.713}, "sites": [["Rb", "8c", 0.25, 0.25, 0.25], ["Sn", "4a", 0, 0, 0], ["Br", "24e", 0.2464, 0, 0]], "relaxed_in": "LAK", "starting_structure": "a calculated one from the Materials Project", "before_relaxation": {"space_group": "Fm-3m", "cell": {"a": 10.782}, "sites": [["Rb", "8c", 0.25, 0.25, 0.25], ["Sn", "4a", 0, 0, 0], ["Br", "24e", 0.2432, 0, 0]]}}, "values": {"volume_Å3_per_atom": 34.15, "density_g_per_cm3": 4.16, "formation_energy_eV_per_atom": -1.369, "band_gap_eV": 1.77, "least_direct_gap_eV": 1.77, "magnetic_order": "none"}, "notes_on_the_results": {"notes": ["Relaxed Rb₂SnBr₆: space group Fm-3m, 9 atoms in the primitive cell, 34.15 Å³ per atom, 4.16 g/cm³", "Neighbours: Rb has 12 Br at 3.79 Å [RbBr₁₂ cuboctahedron]. Sn has 6 Br at 2.64 Å [SnBr₆ octahedron]. Br has 1 Sn at 2.64 Å and 4 Rb at 3.79 Å.", "Formation energy: −1.369 eV per atom, from bcc Rb (space group Im-3m), grey Sn (space group Fd-3m) and solid Br₂ (space group Cmce).", "Magnetism: no moments survive from a start with parallel spins.", "Band gap (LAK): 1.77 eV, direct, at Γ."]}, "run_times": {"this_calculation": ["VASP, LAK single point, 2 runs (9 atoms): 1.8 min (16 k-points, spin-polarised, light settings) and 2.1 min (4×4×4 k-mesh) on 4 vCPUs.", "The learned potential PET-OMat, finite-difference Hessian to precondition DFT's relaxation (9 atoms): 7 s on 4 vCPUs (AMD EPYC).", "VASP, LAK relaxation (9 atoms, 16 k-points, 3 steps): 6.2 min on 4 vCPUs (AMD EPYC).", "VASP, LAK single point with band energies (9 atoms, 3×3×3 k-mesh, bands at 22 k-points): 6.2 min on 4 vCPUs (AMD EPYC).", "Together these used 66 vCPU-minutes."]}}